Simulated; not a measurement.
{"material": "amorphous Ta₅₀Ti₃₅Bi₁₅ oxide", "nominal_atomic_percent": {"Bi": 4.72, "O": 68.5, "Ta": 15.75, "Ti": 11.02}, "how_its_cells_were_made": "The learned potential PET-MAD-S 1.6 cooled 6 melts of about 99 atoms (starting temperature 3800 to 4300 K) at 83 to 96 K/ps, with its pressure corrected to DFT's, to 45% of their starting temperature, and then to 300 K in a few ps. VASP, in r²SCAN+rVV10 without spin, then relaxed each glass's atoms and volume at 0 K. Springs kept the hot anions from pairing. So fast a quench leaves more disorder than a real glass has, and the composition may really crystallise or unmix.", "cell": "Number 4 of 6. One cell's values scatter about the glass's.", "atoms_in_the_cell": {"Bi": 4, "O": 68, "Ta": 16, "Ti": 11}, "structure": {"method": "A learned potential's quench, last relaxed in r²SCAN+rVV10 by our DFT code.", "cubic_cell_side_angstrom": 11.001, "positions_angstrom": {"Bi": [[5.01, 2.2, 6.72], [10.46, 0.27, 4.66], [0.84, 0.71, 0.52], [1.38, 8.14, 4.82]], "O": [[9.6, 7.76, 9.59], [3.94, 9.62, 6.48], [9.61, 6.93, 2.27], [8.43, 4.31, 1.03], [1.67, 7.38, 9.54], [9.1, 2.13, 3.9], [4.16, 5.01, 3.13], [6.18, 0.63, 7.76], [6.74, 3.71, 5.65], [10.06, 8.57, 6.78], [6.63, 1.15, 5.08], [0.13, 6.21, 7.95], [2.82, 1.86, 0.25], [0.56, 9.59, 9.47], [5.03, 7.18, 7.53], [1.09, 1.66, 9.4], [3.72, 10.88, 2.72], [5.51, 5.9, 10.17], [5.76, 9.38, 1.16], [0.59, 0.46, 6.96], [1.65, 4.68, 5.96], [3.58, 0.91, 5.46], [2.17, 4.26, 9.47], [2.97, 1.69, 7.67], [2.73, 8.17, 2.83], [8.59, 10.26, 5.38], [6.58, 9.1, 6.14], [7.6, 7.24, 0.51], [8.47, 7.77, 4.35], [0.96, 0.67, 2.76], [5.23, 9.16, 4.05], [2.34, 9.93, 0.59], [1.76, 5.55, 3.44], [10.22, 4.4, 3.08], [10.67, 5.54, 10.8], [5.69, 1.08, 1.42], [5.36, 3.74, 0.49], [7.56, 10.13, 2.99], [1.73, 10.41, 4.93], [3.36, 2.6, 2.99], [7.26, 10.81, 10.33], [4.14, 8.25, 10.26], [10.87, 2.64, 1.12], [10.79, 3.42, 7.75], [9.64, 1.03, 9.39], [9.34, 4.22, 5.65], [8.74, 1.69, 6.99], [8.76, 9.52, 0.85], [7.59, 5.24, 3.66], [6.65, 8.15, 9.42], [8.43, 9.9, 8.35], [4.78, 7.16, 1.81], [7.89, 5.27, 9.65], [7.35, 2.46, 9.56], [6.07, 4.67, 8.0], [2.99, 10.5, 8.77], [10.59, 6.34, 5.23], [4.71, 2.87, 9.13], [3.2, 7.27, 5.31], [4.2, 4.01, 5.37], [10.35, 9.52, 3.29], [2.38, 5.93, 0.76], [1.54, 2.5, 4.59], [8.41, 1.38, 1.46], [1.57, 8.85, 7.1], [7.84, 6.91, 7.12], [6.08, 3.21, 3.08], [5.71, 6.52, 4.95]], "Ta": [[2.84, 2.52, 9.5], [5.63, 7.49, 0.15], [8.24, 8.96, 10.0], [2.52, 10.86, 6.88], [2.5, 9.16, 9.96], [9.37, 3.0, 2.04], [6.23, 3.94, 9.79], [7.17, 10.99, 1.25], [2.56, 0.93, 3.76], [4.81, 8.05, 5.88], [0.15, 8.18, 8.25], [9.34, 5.86, 3.85], [2.59, 4.07, 4.34], [5.81, 4.78, 4.32], [7.8, 0.79, 8.6], [10.94, 4.9, 6.62]], "Ti": [[3.05, 6.37, 2.37], [8.85, 5.82, 0.06], [8.98, 8.69, 2.64], [1.37, 5.7, 10.29], [6.5, 6.43, 8.26], [6.85, 10.44, 4.77], [8.35, 8.38, 6.12], [4.36, 9.18, 2.49], [8.24, 2.69, 5.48], [10.75, 1.63, 8.15], [4.93, 2.68, 1.88]]}}, "density": {"method": "The volume that VASP's r²SCAN+rVV10 gave after the learned potential's quench.", "known_error": "It was 4% from the measured density (root mean square) in 45 oxide glasses and dense films.", "g_per_cm3": 6.67}, "thermal_conductivity": {"method": "Calculated by the harmonic theory of Allen and Feldman, in r²SCAN+rVV10 without spin, by our plane-wave PAW DFT code. That relaxed the cell's atoms again at its volume, to 0.003 eV/Å, and found its force constants by perturbation theory, at 500 eV and Γ. They were interpolated to 4×4×4 wavevectors, with the long-ranged forces of the Born charges. A mode's diffusivity sums its couplings to the others by the heat flux, and we gave that sum's delta function a Gaussian's standard deviation of 1.1 meV, which is four spacings of the lower half of the modes. The modes have Bose–Einstein statistics, and the structure is frozen at every temperature. Anharmonicity, the long free paths of sound waves, any electrons' heat and a film's interfaces are left out.", "known_error": "It usually reads low, and it failed its check on films. For about 55 bulk oxide glasses at room temperature, it gave a median 0.8 of the measured value, and 0.65 to 1.1 for eight in ten. About a quarter of those were measured as diffusivities, which we multiplied by our own heat capacities. For 19 oxide and nitride films the median was 0.8 too, but that range was 0.5 to 1.6, and it predicted the changes between one laboratory's films no better than assuming none. In–Zn and In–Ga–Zn oxides read 0.45 to 0.75, and no oxide of Hf or Zr could be checked. Other temperatures are nearly unchecked, and the cold values can be much lower still, as Si₃N₄'s was at 100 K.", "cautions": ["Some of these results are doubtful; see the notes after them."], "at_300_k_w_per_m_k": 0.768, "along_x_y_and_z_at_300_k_w_per_m_k": [0.738, 0.84, 0.725], "by_temperature_w_per_m_k": {"100 K": 0.39, "150 K": 0.533, "200 K": 0.637, "250 K": 0.712, "300 K": 0.768, "400 K": 0.84, "500 K": 0.881, "600 K": 0.907}, "notes_on_the_results": {"cautions": ["In this cell, some interpolated modes away from Γ are imaginary, and are left out."]}}, "dielectric_response": {"method": "Perturbation theory in r²SCAN+rVV10 by our DFT code, on a shifted 2×2×2 mesh, with the ions' part from the harmonic modes at Γ. One soft mode can dominate that part in a cell.", "known_error": "These weren't themselves checked against measurements. In 356 oxide cells both constants were a median 2% above those of a method in VASP, whose static constant erred by about 25% against measured oxides. That one was 1.6 to 1.8 times too high for five of nine films with much La or Zr, and only 0.4 to 0.6 of the four highest measured constants, those of Nb₂O₅, SrTa₂O₆, LaLuO₃ and a bismuth borate.", "electronic_dielectric_constant": 4.8, "static_dielectric_constant": 26.6, "mean_born_charges_e": {"Bi": 4.87, "O": -2.62, "Ta": 6.47, "Ti": 5.04}}, "run_times": ["r²SCAN+rVV10 relaxation, perturbation theory with a field and Allen–Feldman sums in our DFT code (99 atoms): 638 s on 16 vCPUs (AMD EPYC)."]}